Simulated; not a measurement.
{"formula": "Sc8CoPt2", "space_group": "C2/m", "property": "plasma frequency and Fermi velocity", "method": {"name": "r²SCAN", "program": "The DFT code and BoltzTraP2 26.3.1", "known_error": "In our tests on 28 metals, its plasma frequencies missed the measured ones by 13% in the median and were mostly too high, most of all in the magnets Fe and FeSn, at 1.7 and 2.6 times the measured."}, "notes": ["BoltzTraP2 interpolated the bands from 761 irreducible k-points. The sums over the Fermi surface are at 300 K, without spin–orbit coupling. The plasma frequency is Drude's, unscreened. All electrons are taken to have one mean free path λ, which isn't calculated. Correlations that make electrons heavier are left out.", "These are the figures of the magnetic order that is given, and can change much with that order.", "The remaining notes are on the crystal's structure and ground state.", "r²SCAN puts the magnetic metals Cr, Fe and Co too low in energy beside many of their compounds, so one that has been made can seem unstable, most of all where that element is among its competing phases.", "r²SCAN can give a metal moments that are too large, or that the real one lacks, and can choose the wrong order."], "structure": {"cell": {"a": 15.87, "b": 4.69, "c": 6.348, "beta": 109.28}, "sites": [["Sc", "4i", 0.0976, 0, 0.4406], ["Sc", "4i", 0.163, 0, 0.9561], ["Sc", "4i", 0.3015, 0, 0.7081], ["Sc", "4i", 0.4726, 0, 0.2087], ["Co", "2a", 0, 0, 0], ["Pt", "4i", 0.3181, 0, 0.3064]], "relaxed_in": "r²SCAN", "starting_structure": "a guess, made by putting other elements into another crystal's structure, and relaxing or resizing it with learned potentials"}, "values": {"plasma_frequency_eV": 1.72, "rms_fermi_velocity_1e5_m_per_s": 1.66, "resistivity_times_mean_free_path_1e-16_ohm_m2": 30.1, "lowest_plasma_frequency_eV": 1.49, "highest_plasma_frequency_eV": 1.84, "resistivity_times_mean_free_path_along_best_axis_1e-16_ohm_m2": 27.3, "resistivity_times_mean_free_path_along_worst_axis_1e-16_ohm_m2": 37.6, "spin_polarisation_of_current_percent": -13}, "ground_state": {"method": "r²SCAN", "program": "dft", "energy_above_hull_meV_per_atom": 5, "magnetic_order": "ferrimagnetic"}, "notes_on_the_results": {"notes": ["The plasma frequency is 1.84 eV along b, 1.81 at 14° from c and 1.49 at 14° from the normal to the bc plane, with a root mean square of 1.72.", "The resistivity times λ is 27.3 × 10⁻¹⁶ Ω m² along b, 27.6 at 14° from c and 37.6 at 14° from the normal to the bc plane, with a harmonic mean of 30.1.", "The mean plasma frequency is 1.14 eV for the majority spin and 1.29 eV for the minority spin, which add in squares. In these sums the two spins have 0.29 and 0.54 states per eV and atom, with root-mean-square velocities of 1.85 and 1.54 × 10⁵ m/s. With one relaxation time, the current's spin polarisation is 13%, in favour of the minority spin."]}, "run_times": {"this_property": ["r²SCAN single point with band energies, 6 runs (11 atoms, 480 k-points, spin-polarised): from 36 s (bands at 104 k-points) to 77 s (bands at 320 k-points) on 16 vCPUs (AMD EPYC), summing to 5.7 min.", "BoltzTraP2, band interpolation and Boltzmann transport, 3 runs (11 atoms): from 6 s (14 bands, 104 irreducible k-points) to 10 s (15 bands, 761 irreducible k-points) on 4 vCPUs (Intel Xeon), summing to 23 s.", "Together these used 93 vCPU-minutes."]}}